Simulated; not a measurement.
{"case": "Zr in place of Ni at the interface of NiSi(010) on Si(001)", "method": "The results below are calculated by density functional theory, and not measured. Each follows the name of its functional. The learned potential PET-MAD relaxed 176 starting structures. From its lowest and undistorted sites, r²SCAN in our DFT code (PAW, 500 eV, Gaussian smearing of 0.1 eV) relaxed 19 to 0.02 eV/Å on a shifted 3×3 k-mesh, and gave the listed sites' values on 6×6. The slab has a dipole correction. Its two ends are held, at the distance that PET-MAD's relaxation or else the clean cell gave, unless r²SCAN's stress across it was over 0.3 GPa and so reset that. HSE06, also in our DFT code, ran on the whole cell at r²SCAN's structures. Its value is its difference from r²SCAN on 4×4, added to r²SCAN's. Taking that on 3×3 instead moves the energies and shifts that are given by up to 0.04 eV. For 4 of HSE06's sites our DFT code warned that a state with a gap or unpaired electrons might lie lower, which wasn't pursued. Band edges are the bulk crystal's in the same functional, placed in the cell by the potential at its atoms. For the lower density, each region's lowest site, and any undistorted rival of a distorted one, were relaxed again by r²SCAN in a wider cell, with spin where they had it and values on 3×3. So were other listed sites of the main sites' sort, lowest first, for as long as the small cell put one over 0.1 eV under the wider cell's lowest so far, but for any that our test marks as bonding across the cell. The meshes leave a change of under about 0.03 eV between the densities unresolved. A site has spin only where a moment is given. Nothing has spin–orbit coupling.", "check_against_measurements": "This method failed its check against measurements: r²SCAN missed 14 segregation and partition energies at silicides and germanides by 0.46 eV (root mean square), against 0.28 eV for guessing zero, though nearly all of those rest on one study each and about half weren't at equilibrium. Its shifts at the lowest site missed 22 measured changes in the effective barrier, mostly at unknown densities of dopant, by 0.26 eV, against 0.29 eV for guessing no change, and had the right sign for only 11 of the 15 that were 0.1 eV or more. No measurement tested the segregation energy from the semiconductor's interior, which site is lowest, the barriers themselves, or any value in HSE06 or at the lower density.", "numerical_checks": "In 24 cases at contacts, r²SCAN single points in VASP came within 0.08 eV of our DFT code's for one segregation energy each and any shift, and a finer k-mesh moved those by up to 0.04 eV. A longer search found no lower site for that energy but for a form of Se in Si that only a dense sheet can take. A slab thinner by a fifth moved four dopants' energies at one contact by up to 0.07 eV from the semiconductor's interior and 0.13 eV from the metal's.", "limits": "This is one ordered interface at 0 K, with one dopant atom in each cell. It has no steps, dislocations, vacancies, clusters or second phases, which can dominate a real sample, and nothing tests whether so much of the dopant would dissolve.", "interface": "Calculated figures here are r²SCAN's, unless another method is named. NiSi (MnP type, space group Pnma, with a = 5.11, b = 3.35 and c = 5.57 Å before straining) is laid with its (010) face on Si(001), and its [0 0 1] direction along the semiconductor's [1 0 0]. The semiconductor has r²SCAN's own lattice, and the contact is strained to fit it, by −2.2% along that direction and +6.6% across it. This orientation was picked because it fits a small cell, and needn't be the one in which a real film grows. The Si ends in a plane of 4 Si. The next plane has 2 Si, and the one over it 4 Ni and 4 Si. At the interface, 2 Si lie off the contact's own sites, and are counted with it. The bonds from the semiconductor to the contact, up to 1.2 times the sum of the covalent radii, are 6 Si–Ni of 2.38 to 2.42 Å and 4 Si–Si of 2.37 to 2.39 Å. The slab has 29 Å of the semiconductor under 16 Å of the contact. The contact's far face is held on the strained crystal's sites, and is bare. Hydrogen closes every bond of the semiconductor's far face. The learned potential PET-MAD searched over where each crystal ends and how the two lie, with single atoms of Ni and Si added or removed, and r²SCAN relaxed 10 of its lowest structures. The lowest of those was taken. Short anneals with that potential then found no lower arrangement of the same atoms. The search may have missed a lower structure, and kept only abrupt ones, so any mixing or further reaction of the two crystals is left out. The structure wasn't compared with a measured one.", "definitions": "The segregation energy is that of the cell with Zr on the lowest site found at the interface, less that with it on the lowest found in one side's interior, both in place of Ni. It is negative where the dopant prefers the interface, which reaches from about 3.8 Å under the boundary to 4.1 Å over it. The boundary is the height at which Si, below, meets NiSi. The energies in sites count from that lowest site at the interface. Every cell is neutral and has one dopant, so in an interior too the dopants form a sheet. Its carriers can pass to the other side, 1 to 2 nm away, so that reference isn't a bulk crystal's at a set Fermi level. The shift is the doped cell's barrier for electrons less the clean cell's, from the electrostatic potential at the deep atoms of each side, so that it includes any band bending in the first 1 to 2 nm. The barrier for holes changes by as much the other way. A barrier lies between the Fermi level and a band edge of bulk Si, and is negative where the Fermi level is in that band. Zr was also tried in place of Si or as an interstitial, with DFT only where the potential put that near the lowest. Sites that replace different atoms are compared at the chemical potentials that the crystals Si and NiSi set.", "warnings": ["Some of these results are doubtful; see the notes after them."], "dopant_density_in_1e14_per_cm2": 1.69, "segregation_energy_eV": {"from the interior of NiSi": {"r2SCAN": -1.72, "HSE06": -1.51}}, "electron_barrier_shift_eV": {"r2SCAN": 0.08, "HSE06": 0.11}, "lowest_site_at_the_interface": {"relaxed_in": "r2SCAN", "place": "the third atomic layer of NiSi", "sort": "in place of Ni", "height_over_the_boundary_A": 2.5, "neighbours": "8 Si at 2.67 to 3.07 Å and 4 Ni at 2.78 to 3.19 Å", "replaces_atom": 89, "moved_off_that_site_A": 0.8, "largest_move_of_another_atom_A": 1.6}, "barriers_eV": {"r2SCAN": {"clean": {"for electrons": 0.51, "for holes": 0.27}, "doped": {"for electrons": 0.59, "for holes": 0.19}}, "HSE06": {"clean": {"for electrons": 0.69, "for holes": 0.46}, "doped": {"for electrons": 0.8, "for holes": 0.35}}}, "at_a_lower_density_in_r2SCAN": {"dopant_density_in_1e14_per_cm2": 0.84, "segregation_energy_eV": {"from the interior of NiSi": -1.46}, "electron_barrier_shift_eV": -0.03, "neighbours_at_the_interface": "9 Si at 2.61 to 2.90 Å and 4 Ni at 2.89 to 3.20 Å"}, "over_all_sorts_of_site_in_r2SCAN": {"lowest_sort": {"at the interface": "in place of Si", "inside Si": "as an interstitial", "inside NiSi": "in place of Si"}, "segregation_energy_eV": {"from the interior of Si": -3.41, "from the interior of NiSi": -1.03}, "electron_barrier_shift_eV": 0.03}, "sites": [{"relaxed_in": "r2SCAN", "place": "the interior of Si", "sort": "as an interstitial", "height_over_the_boundary_A": -15.3, "neighbours": "10 Si at 2.51 to 2.84 Å", "counts_as_the_interface": false, "energy_eV": {"r2SCAN": 3.02}, "raises_the_upper_ends_levels_against_the_lowers_by_eV": {"r2SCAN": 0.31}}, {"relaxed_in": "r2SCAN", "place": "the second atomic layer of NiSi", "sort": "in place of Ni", "height_over_the_boundary_A": 1.1, "neighbours": "7 Si at 2.54 to 3.12 Å and 3 Ni at 2.82 to 3.26 Å", "replaces_atom": 87, "moved_off_that_site_A": 0.5, "largest_move_of_another_atom_A": 0.6, "counts_as_the_interface": true, "energy_eV": {"r2SCAN": 0.15}, "electron_barrier_shift_eV": {"r2SCAN": 0.08}}, {"relaxed_in": "r2SCAN", "place": "the second atomic layer of NiSi", "sort": "in place of Ni", "height_over_the_boundary_A": 1.3, "neighbours": "9 Si at 2.61 to 3.02 Å and 4 Ni at 2.90 to 3.12 Å", "replaces_atom": 90, "moved_off_that_site_A": 0.8, "largest_move_of_another_atom_A": 1.1, "counts_as_the_interface": true, "energy_eV": {"r2SCAN": 0.02, "HSE06": -0.19}, "electron_barrier_shift_eV": {"r2SCAN": -0.1, "HSE06": -0.12}}, {"relaxed_in": "r2SCAN", "place": "the third atomic layer of NiSi", "sort": "in place of Ni", "height_over_the_boundary_A": 2.4, "neighbours": "9 Si at 2.69 to 3.34 Å and 5 Ni at 2.73 to 3.40 Å", "replaces_atom": 89, "moved_off_that_site_A": 0.9, "largest_move_of_another_atom_A": 1.8, "counts_as_the_interface": true, "energy_eV": {"r2SCAN": 0.73}, "electron_barrier_shift_eV": {"r2SCAN": 0.1}}, {"relaxed_in": "r2SCAN", "place": "the third atomic layer of NiSi", "sort": "in place of Ni", "height_over_the_boundary_A": 2.5, "neighbours": "8 Si at 2.67 to 3.07 Å and 4 Ni at 2.78 to 3.19 Å", "replaces_atom": 89, "moved_off_that_site_A": 0.8, "largest_move_of_another_atom_A": 1.6, "counts_as_the_interface": true, "energy_eV": {"r2SCAN": 0.0, "HSE06": 0.0}, "electron_barrier_shift_eV": {"r2SCAN": 0.08, "HSE06": 0.11}}, {"relaxed_in": "r2SCAN", "place": "the third atomic layer of NiSi", "sort": "in place of Si", "height_over_the_boundary_A": 2.9, "neighbours": "7 Ni at 2.62 to 3.28 Å and 9 Si at 2.71 to 3.27 Å", "replaces_atom": 93, "moved_off_that_site_A": 0.4, "largest_move_of_another_atom_A": 1.1, "counts_as_the_interface": true, "energy_eV": {"r2SCAN": -0.39, "HSE06": -0.56}, "electron_barrier_shift_eV": {"r2SCAN": 0.03, "HSE06": 0.08}}, {"relaxed_in": "r2SCAN", "place": "the interior of NiSi", "sort": "in place of Ni", "height_over_the_boundary_A": 8.1, "neighbours": "6 Si at 2.54 to 2.70 Å and 8 Ni at 2.71 to 3.31 Å", "replaces_atom": 131, "moved_off_that_site_A": 0.4, "largest_move_of_another_atom_A": 0.7, "counts_as_the_interface": false, "energy_eV": {"r2SCAN": 1.72, "HSE06": 1.51}}, {"relaxed_in": "r2SCAN", "place": "the interior of NiSi", "sort": "in place of Ni", "height_over_the_boundary_A": 8.1, "neighbours": "7 Si at 2.58 to 3.10 Å and 6 Ni at 2.61 to 3.25 Å", "replaces_atom": 131, "counts_as_the_interface": false, "energy_eV": {"r2SCAN": 1.95}}, {"relaxed_in": "r2SCAN", "place": "the interior of NiSi", "sort": "in place of Si", "height_over_the_boundary_A": 8.1, "neighbours": "7 Ni at 2.56 to 3.06 Å and 8 Si at 2.87 to 3.17 Å", "replaces_atom": 138, "counts_as_the_interface": false, "energy_eV": {"r2SCAN": 0.64}}], "change_in_an_electrons_potential_energy": {"about": "In r²SCAN, with the dopant on that lowest site: the median over the other atoms in slices of 4 Å, against the deep atoms of Si.", "height_over_the_boundary_A": [-29, -26, -22, -18, -14, -10, -6, -2, 2, 6, 10, 14, 16], "eV": [0.0, 0.0, 0.0, 0.0, 0.0, 0.0, 0.01, 0.04, 0.05, -0.01, -0.07, -0.09, -0.09]}, "structures": {"about": "Cartesian positions in Å, both relaxed in r²SCAN. The doped one has the lowest site at the interface, and began from PET-MAD's relaxed structure. Atoms count from 1.", "cell": [[7.6993, 0.0, 0.0], [0.0, 7.6993, 0.0], [0.0, 0.0, 59.3897]], "boundary_z": 36.74, "held_atoms": [1, 2, 9, 10, 17, 18, 25, 26, 33, 34, 35, 36, 37, 38, 39, 40, 147, 148, 149, 150, 151, 152, 153, 154, 171, 172, 173, 174, 175, 176, 177, 178], "clean": ["Si 3.556 3.858 7.799", "Si 3.904 5.784 9.083", "Si 5.825 1.932 10.444", "Si 5.786 3.856 11.804", "Si 0.011 0.006 13.166", "Si 0.012 1.930 14.528", "Si 1.937 5.778 15.891", "Si 1.935 0.003 17.253", "Si 3.557 0.009 7.796", "Si 3.905 1.933 9.083", "Si 5.825 5.782 10.444", "Si 5.786 0.007 11.805", "Si 0.011 3.855 13.166", "Si 0.012 5.779 14.528", "Si 1.937 1.929 15.890", "Si 1.935 3.853 17.253", "Si 7.407 3.858 7.796", "Si 0.055 5.782 9.083", "Si 1.975 1.932 10.444", "Si 1.937 3.856 11.805", "Si 3.861 0.006 13.166", "Si 3.862 1.930 14.528", "Si 5.786 5.778 15.890", "Si 5.784 0.003 17.253", "Si 7.406 0.008 7.799", "Si 0.055 1.934 9.083", "Si 1.975 5.782 10.444", "Si 1.936 0.007 11.805", "Si 3.861 3.855 13.166", "Si 3.862 5.780 14.528", "Si 5.786 1.929 15.891", "Si 5.784 3.853 17.253", "H 2.082 3.857 7.602", "H 4.118 3.859 6.424", "H 2.084 0.009 7.591", "H 4.127 0.008 6.425", "H 0.279 3.859 6.425", "H 5.935 3.858 7.588", "H 5.932 0.008 7.600", "H 0.270 0.008 6.425", "Si 3.859 3.852 18.615", "Si 3.857 5.776 19.977", "Si 5.782 1.925 21.340", "Si 5.781 3.850 22.701", "Si 0.006 -0.002 24.063", "Si 0.001 1.922 25.426", "Si 1.928 5.769 26.794", "Si 1.928 0.003 28.147", "Si 3.855 3.844 29.509", "Si 3.859 0.002 18.615", "Si 3.858 1.926 19.977", "Si 5.782 5.775 21.338", "Si 5.780 -0.001 22.702", "Si 0.005 3.848 24.064", "Si 0.007 5.772 25.425", "Si 1.929 1.922 26.781", "Si 1.926 3.838 28.152", "Si 3.848 -0.007 29.513", "Si 0.009 3.852 18.615", "Si 0.008 5.776 19.977", "Si 1.932 1.925 21.338", "Si 1.931 3.848 22.702", "Si 3.855 -0.002 24.064", "Si 3.857 1.923 25.425", "Si 5.779 5.772 26.781", "Si 5.776 7.688 28.152", "Si -0.002 3.842 29.513", "Si 0.010 0.002 18.615", "Si 0.008 1.926 19.977", "Si 1.932 5.774 21.340", "Si 1.931 0.001 22.701", "Si 3.856 3.848 24.063", "Si 3.851 5.772 25.426", "Si 5.778 1.919 26.794", "Si 5.778 3.852 28.147", "Si 0.005 -0.005 29.509", "Si 3.829 5.765 30.875", "Si 5.771 1.904 32.279", "Si 5.777 3.892 33.576", "Si 0.016 0.007 34.948", "Si 7.343 1.905 36.366", "Si 3.870 1.921 30.871", "Si 5.776 5.771 32.189", "Si 5.762 7.633 33.616", "Si 7.671 3.826 34.983", "Si 0.278 5.784 36.328", "Ni 5.711 1.511 38.063", "Ni 5.641 5.404 40.013", "Ni 7.067 2.993 39.952", "Ni 7.149 6.713 38.418", "Si 4.907 7.123 38.496", "Si 7.265 0.743 39.878", "Si 0.269 5.192 39.936", "Si 5.413 3.681 38.493", "Ni 5.702 1.501 41.604", "Ni 5.645 5.414 43.167", "Ni 7.077 2.988 43.218", "Ni 7.123 6.811 41.546", "Si 4.842 7.041 41.595", "Si 7.313 0.703 43.198", "Si 0.212 5.178 43.202", "Si 5.453 3.766 41.587", "Si 5.757 5.413 37.058", "Si 7.679 1.916 30.875", "Si 1.922 5.754 32.279", "Si 1.927 0.042 33.577", "Si 3.866 3.857 34.947", "Si 3.494 5.755 36.365", "Si 0.021 5.770 30.871", "Si 1.927 1.921 32.189", "Si 1.912 3.784 33.616", "Si 3.821 7.676 34.983", "Si 4.127 1.934 36.328", "Ni 1.861 5.361 38.063", "Ni 1.791 1.555 40.013", "Ni 3.217 6.843 39.952", "Ni 3.299 2.863 38.418", "Si 1.058 3.274 38.496", "Si 3.416 4.592 39.878", "Si 4.119 1.342 39.936", "Si 1.563 7.531 38.493", "Ni 1.852 5.351 41.604", "Ni 1.795 1.564 43.167", "Ni 3.227 6.838 43.218", "Ni 3.274 2.961 41.546", "Si 0.992 3.191 41.595", "Si 3.464 4.552 43.198", "Si 4.061 1.329 43.202", "Si 1.604 7.615 41.587", "Si 1.907 1.563 37.058", "Ni 1.836 5.368 44.813", "Ni 1.794 1.559 46.457", "Ni 3.224 6.838 46.417", "Ni 3.272 2.939 44.824", "Si 1.011 3.174 44.820", "Si 3.465 4.565 46.432", "Si 4.068 1.321 46.430", "Si 1.603 7.654 44.816", "Ni 1.843 5.353 48.039", "Ni 1.795 1.554 49.633", "Ni 3.222 6.834 49.646", "Ni 3.274 2.944 48.051", "Si 0.991 3.185 48.040", "Si 3.461 4.565 49.681", "Si 4.069 1.315 49.676", "Si 1.602 7.620 48.042", "Ni 1.846 5.352 51.273", "Ni 1.801 1.547 52.890", "Ni 3.231 6.826 52.890", "Ni 3.276 2.932 51.273", "Si 1.002 3.167 51.273", "Si 3.466 4.553 52.890", "Si 4.075 1.312 52.890", "Si 1.611 7.626 51.273", "Ni 5.685 1.518 44.813", "Ni 5.644 5.409 46.457", "Ni 7.074 2.988 46.417", "Ni 7.122 6.789 44.824", "Si 4.860 7.024 44.820", "Si 7.315 0.715 46.432", "Si 0.219 5.170 46.430", "Si 5.453 3.804 44.816", "Ni 5.693 1.503 48.039", "Ni 5.645 5.404 49.633", "Ni 7.072 2.984 49.646", "Ni 7.124 6.794 48.051", "Si 4.840 7.035 48.040", "Si 7.311 0.716 49.681", "Si 0.220 5.164 49.676", "Si 5.452 3.770 48.042", "Ni 5.695 1.502 51.273", "Ni 5.651 5.397 52.890", "Ni 7.080 2.977 52.890", "Ni 7.125 6.782 51.273", "Si 4.851 7.017 51.273", "Si 7.315 0.703 52.890", "Si 0.225 5.162 52.890", "Si 5.460 3.776 51.273"], "doped": ["Si 3.556 3.858 7.443", "Si 3.904 5.784 8.727", "Si 5.814 1.934 10.088", "Si 5.732 3.859 11.447", "Si -0.053 0.010 12.809", "Si -0.085 1.935 14.171", "Si 1.828 5.784 15.533", "Si 1.793 0.009 16.895", "Si 3.557 0.009 7.440", "Si 3.905 1.933 8.727", "Si 5.814 5.784 10.087", "Si 5.733 0.009 11.447", "Si -0.053 3.859 12.809", "Si -0.085 5.784 14.170", "Si 1.828 1.935 15.533", "Si 1.793 3.860 16.895", "Si 7.407 3.858 7.440", "Si 0.055 5.782 8.727", "Si 1.964 1.934 10.087", "Si 1.883 3.859 11.447", "Si 3.796 0.010 12.809", "Si 3.764 1.934 14.171", "Si 5.677 5.784 15.532", "Si 5.642 0.009 16.895", "Si 7.406 0.008 7.443", "Si 0.055 1.934 8.727", "Si 1.964 5.783 10.088", "Si 1.883 0.009 11.447", "Si 3.796 3.859 12.809", "Si 3.764 5.784 14.170", "Si 5.677 1.935 15.533", "Si 5.642 3.860 16.895", "H 2.082 3.857 7.246", "H 4.118 3.859 6.068", "H 2.084 0.009 7.234", "H 4.127 0.008 6.069", "H 0.279 3.859 6.069", "H 5.935 3.858 7.232", "H 5.932 0.008 7.244", "H 0.270 0.008 6.068", "Si 3.706 3.860 18.258", "Si 3.671 5.785 19.622", "Si 5.585 1.934 20.981", "Si 5.550 3.858 22.344", "Si -0.236 0.013 23.711", "Si -0.273 1.936 25.080", "Si 1.647 5.781 26.427", "Si 1.612 0.003 27.791", "Si 3.527 3.868 29.175", "Si 3.706 0.009 18.258", "Si 3.671 1.935 19.619", "Si 5.585 5.785 20.984", "Si 5.551 0.012 22.346", "Si -0.237 3.856 23.709", "Si -0.269 5.783 25.067", "Si 1.646 1.936 26.439", "Si 1.615 3.865 27.801", "Si 3.519 -0.009 29.165", "Si -0.144 3.860 18.257", "Si -0.179 5.785 19.620", "Si 1.733 1.935 20.979", "Si 1.697 3.857 22.343", "Si 3.612 0.014 23.704", "Si 3.577 1.937 25.070", "Si 5.486 5.786 26.415", "Si 5.447 7.698 27.787", "Si -0.334 3.882 29.143", "Si -0.144 0.009 18.256", "Si -0.179 1.935 19.617", "Si 1.733 5.785 20.984", "Si 1.698 0.013 22.343", "Si 3.612 3.858 23.702", "Si 3.575 5.785 25.056", "Si 5.485 1.938 26.441", "Si 5.449 3.876 27.790", "Si -0.334 0.002 29.135", "Si 3.473 5.783 30.567", "Si 5.430 1.909 31.875", "Si 5.381 3.830 33.231", "Si -0.367 0.035 34.704", "Si 6.962 1.865 36.230", "Si 3.508 1.923 30.509", "Si 5.412 5.784 31.909", "Si 5.406 7.706 33.288", "Si 7.258 3.678 34.652", "Si -0.136 5.665 35.882", "Ni 5.101 1.905 37.623", "Ni 5.668 5.455 40.021", "Zr 7.251 2.841 39.119", "Ni 7.344 6.193 38.301", "Si 5.207 7.457 38.392", "Si 7.416 0.273 39.876", "Si 0.258 5.171 40.221", "Si 5.016 4.041 38.157", "Ni 5.813 1.547 41.488", "Ni 5.704 5.364 43.186", "Ni 7.147 2.987 43.167", "Ni 7.239 6.731 41.760", "Si 4.993 7.093 41.643", "Si 7.387 0.767 43.200", "Si 0.296 5.098 43.250", "Si 5.536 3.762 41.490", "Si 5.381 5.837 36.710", "Si 7.321 1.940 30.462", "Si 1.518 5.796 31.933", "Si 1.490 0.099 33.223", "Si 3.405 3.818 34.525", "Si 3.281 5.852 35.670", "Si -0.366 5.798 30.526", "Si 1.532 1.946 31.797", "Si 1.463 3.800 33.221", "Si 3.406 7.881 34.559", "Si 3.482 2.032 36.062", "Ni 3.368 5.693 37.922", "Ni 1.848 1.381 39.862", "Ni 3.454 6.987 40.018", "Ni 2.855 3.163 38.341", "Si 1.354 4.815 37.617", "Si 3.437 4.684 40.036", "Si 4.183 1.571 39.745", "Si 1.754 7.242 38.333", "Ni 1.960 5.356 41.677", "Ni 1.892 1.562 43.182", "Ni 3.326 6.838 43.214", "Ni 3.316 2.939 41.527", "Si 1.049 3.081 41.431", "Si 3.551 4.518 43.201", "Si 4.185 1.351 43.151", "Si 1.736 7.621 41.570", "Si 1.455 1.632 37.325", "Ni 1.916 5.354 44.815", "Ni 1.841 1.558 46.447", "Ni 3.275 6.824 46.426", "Ni 3.344 2.917 44.834", "Si 1.066 3.156 44.809", "Si 3.515 4.553 46.430", "Si 4.111 1.303 46.435", "Si 1.689 7.644 44.804", "Ni 1.875 5.353 48.037", "Ni 1.814 1.551 49.636", "Ni 3.242 6.833 49.638", "Ni 3.312 2.938 48.052", "Si 1.036 3.184 48.051", "Si 3.479 4.563 49.681", "Si 4.088 1.315 49.670", "Si 1.633 7.624 48.035", "Ni 1.846 5.352 51.273", "Ni 1.801 1.547 52.890", "Ni 3.231 6.826 52.890", "Ni 3.276 2.932 51.273", "Si 1.002 3.167 51.273", "Si 3.466 4.553 52.890", "Si 4.075 1.312 52.890", "Si 1.611 7.626 51.273", "Ni 5.756 1.512 44.844", "Ni 5.702 5.400 46.429", "Ni 7.131 2.985 46.440", "Ni 7.183 6.801 44.769", "Si 4.915 7.033 44.819", "Si 7.368 0.702 46.421", "Si 0.271 5.172 46.409", "Si 5.522 3.771 44.816", "Ni 5.730 1.494 48.039", "Ni 5.666 5.400 49.638", "Ni 7.091 2.982 49.637", "Ni 7.160 6.788 48.048", "Si 4.882 7.019 48.042", "Si 7.329 0.710 49.683", "Si 0.239 5.167 49.670", "Si 5.487 3.775 48.037", "Ni 5.695 1.502 51.273", "Ni 5.651 5.397 52.890", "Ni 7.080 2.977 52.890", "Ni 7.125 6.782 51.273", "Si 4.851 7.017 51.273", "Si 7.315 0.703 52.890", "Si 0.225 5.162 52.890", "Si 5.460 3.776 51.273"]}, "notes_on_the_results": {"warnings": ["At the interface r²SCAN puts Zr 0.39 eV lower in place of Si, so the main values aren't those of its lowest site.", "In r²SCAN a site in the second atomic layer of NiSi is only 0.02 eV over the interface's lowest and gives a shift of −0.10 eV, so the shift hangs on which is taken.", "HSE06 puts another of the sites 0.19 eV under r²SCAN's lowest, which the main values keep.", "At the interface, the listed site with Zr in place of Ni and an r²SCAN energy of +0.02 eV is lower in energy than the main one in the wider cell, and the lower density's values take it. In r²SCAN the main site lies 0.6 eV higher there than in the small cell, so its low energy may be only the dense sheet's.", "Inside NiSi, r²SCAN puts Zr 1.09 eV lower in place of Si, so the main value from there isn't counted from its lowest site.", "In r²SCAN the segregation energy from NiSi changes by +0.26 eV at the lower density, so the main value isn't a lone dopant's."]}, "run_times": ["r²SCAN relaxation in our DFT code, 37 runs (178 to 356 atoms): 173 to 1,433 s each on 16 vCPUs (AMD EPYC, Intel Xeon).", "search of the dopant's sites with the learned potential PET-MAD (178 atoms): 545 s on 16 vCPUs (Intel Xeon).", "r²SCAN single point in our DFT code, 23 runs (2 to 179 atoms): 3 to 689 s each on 16 vCPUs (AMD EPYC).", "HSE06 single point in our DFT code, 5 runs (178 atoms): 576 to 836 s each on 60 vCPUs (AMD EPYC, Intel Xeon).", "HSE06 single point in our DFT code, 5 runs (178 atoms): 417 to 564 s each on 32 vCPUs (AMD EPYC).", "HSE06 single point in our DFT code (2 atoms): 7 s on 16 vCPUs (AMD EPYC).", "HSE06 single point in our DFT code (8 atoms): 61 s on 16 vCPUs (AMD EPYC).", "r²SCAN relaxation in our DFT code, 3 runs (356 atoms): 449 to 555 s each on 32 vCPUs (AMD EPYC).", "r²SCAN single point in our DFT code, 4 runs (356 atoms): 265 to 450 s each on 32 vCPUs (AMD EPYC, Intel Xeon).", "r²SCAN relaxation in our DFT code (356 atoms): 718 s on 60 vCPUs (Intel Xeon).", "r²SCAN single point in our DFT code (356 atoms): 920 s on 60 vCPUs (Intel Xeon).", "r²SCAN band edges of a bulk crystal in our DFT code, 2 runs (2 atoms): 5 s each on 16 vCPUs (AMD EPYC).", "HSE06 band edges of a bulk crystal in our DFT code (2 atoms): 7 s on 16 vCPUs (AMD EPYC)."]}